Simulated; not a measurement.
{"formula": "Ca2Cu2Sn3", "space_group": "C2/m", "property": "Mössbauer parameters", "of": {"nucleus": "119Sn"}, "method": {"name": "r²SCAN", "program": "dft", "known_error": "In our tests its isomer shifts missed 27 measured ones by 0.12 mm/s on average, and its splittings were typically a quarter off, and too large for tin(II)."}, "notes": ["The parameters are for atoms at rest. Velocities are for the γ ray of 23.87 keV. The splitting has the sign of eQVzz, for the excited level's tabulated quadrupole moment Q of −132 mb (Stone, IAEA, INDC(NDS)-0833, 2021). A site's number counts its element's sites in the structure's order.", "The isomer shift is against CaSnO₃ or SnO₂, from the density at the nucleus by a straight line that is fitted to the measured shifts of 27 sites. How well it ranks similar crystals hasn't been tested.", "Spin–orbit coupling is left out, which can move the gradients at and beside Sn. In our tests it moved some heavy elements' by next to nothing, and Bi's in Bi₂Se₃ by over half."], "values": {"sites": {"Sn1": {"isomer_shift_mm_per_s": 2.06, "quadrupole_splitting_mm_per_s": -1.81, "Vzz_1e21_V_per_m2": 20.2, "asymmetry": 0.73, "Vzz_axis": "towards a neighbouring Sn"}, "Sn2": {"isomer_shift_mm_per_s": 2.12, "quadrupole_splitting_mm_per_s": -1.01, "Vzz_1e21_V_per_m2": 12.0, "asymmetry": 0.24, "Vzz_axis": "along a"}}, "mean_isomer_shift_mm_per_s": 2.1}, "structure": {"cell": {"a": 10.875, "b": 4.239, "c": 7.583, "beta": 113.97}, "sites": [["Ca", "4i", 0.3517, 0, 0.2061], ["Cu", "4i", 0.3558, 0, 0.7587], ["Sn", "2a", 0, 0, 0], ["Sn", "4i", 0.1237, 0, 0.4528]], "relaxed_in": "r²SCAN", "starting_structure": "a calculated one from the Alexandria database"}, "ground_state": {"method": "r²SCAN", "program": "dft", "energy_above_hull_meV_per_atom": 125, "magnetic_order": "none"}, "notes_on_the_results": {"notes": ["By Löwdin's projections, Sn1's valence shell holds 1.52 s and 3.16 p electrons, of which the p orbital along the axis of Vzz holds 0.81 electrons, and the two across it 1.18 each on average; Sn2's valence shell holds 1.51 s and 2.98 p electrons, of which the p orbital along the axis of Vzz holds 0.85 electrons, and the two across it 1.06 each on average. These counts move charge from anions to cations, so they compare only between sites with like neighbours, and to about 0.03 electron. In our tests such counts followed large changes of a gradient, but not always those of about 10%. In a few test crystals an s electron was worth about +3.6 mm/s of shift, and a p electron −0.4.", "The remaining notes are on the crystal's structure and ground state.", "Another structure of this formula, one from Alexandria in space group Cmcm, lies 83 meV per atom below the crystal."]}, "run_times": {"this_property": ["r²SCAN single point with electric field gradients, 2 runs (7 atoms): 23 s (1,323 k-points) and 41 s (2,673 k-points) on 16 vCPUs (Intel Xeon).", "r²SCAN single point (7 atoms, 525 k-points): 42 s on 4 vCPUs (Intel Xeon).", "Together these used 20 vCPU-minutes."]}}